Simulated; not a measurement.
{"formula": "CaNbVO6", "space_group": "P-31c", "property": "band gap under pressure", "method": {"name": "r²SCAN, from cells of slightly less and more volume with the shape and atoms relaxed, at 0 K", "program": "dft", "known_error": "In our tests of r²SCAN on nine mostly stiff crystals without moments, the gap's dE/d ln V was on average 1.0 eV from the measured one and its dE/dP 7 meV per GPa, though a soft crystal's error per GPa can be many times that."}, "notes": ["The remaining notes are on the crystal's structure and ground state.", "In our tests on thirteen oxides of pentavalent V, the gap in r²SCAN was from 13% narrower than the measured one to 30% wider, and more often wider."], "caution": "Some of these results are doubtful; see the notes after them.", "structure": {"cell": {"a": 5.1, "c": 9.973}, "sites": [["Ca", "2b", 0, 0, 0], ["Nb", "2c", "1/3", "2/3", 0.25], ["V", "2d", "2/3", "1/3", 0.25], ["O", "12i", 0.0154, 0.3804, 0.644]], "relaxed_in": "r²SCAN", "starting_structure": "a calculated one from the Alexandria database"}, "values": {"gap_slope_with_pressure_meV_per_GPa": 9.1, "gap_slope_with_log_volume_eV": -0.94, "least_direct_gap_slope_with_log_volume_eV": -0.73, "hydrostatic_bulk_modulus_GPa": 104}, "ground_state": {"method": "r²SCAN", "program": "dft", "energy_above_hull_meV_per_atom": 85, "band_gap_eV": 2.45, "magnetic_order": "none"}, "notes_on_the_results": {"notes": ["With 2% less and more volume (steps of 0.02 in ln V), and the shape and atoms relaxed, the pressure changes by +2.15 and −1.99 GPa, which is a bulk modulus of 104 GPa. Each 1% of volume changes a by 0.15% and c by 0.70%.", "The r²SCAN gap changes by +18 meV when squeezed and by −19 meV when stretched, so dE/d ln V is −0.94 eV and dE/dP is 9.1 meV per GPa.", "The least direct gap changes by +15 meV when squeezed and by −14 meV when stretched, so its dE/d ln V is −0.73 eV and its dE/dP is 7.0 meV per GPa.", "A slope of under 1 eV in the volume is within the method's error, so even its sign is unsure."]}, "run_times": {"this_property": ["r²SCAN relaxation in a fixed cell, 5 runs (18 atoms, 256 k-points): from 8 s to 15 s (both of those: 4 steps) on 16 vCPUs, summing to 59 s.", "r²SCAN single point with band energies, 3 runs (18 atoms, 48 k-points, bands at 31 k-points): 7 s each on 4 vCPUs (AMD EPYC), summing to 21 s.", "Together these used 17 vCPU-minutes."]}}